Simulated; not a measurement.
{"formula": "C6H6Br2Cl2CuN4", "space_group": "C2/c", "property": "electric field gradients and quadrupole couplings", "method": {"name": "r²SCAN+rVV10", "program": "dft", "known_error": "In our tests on 74 crystals, none a known magnet or with a U, 83 quadrupole couplings lay typically 10% from the measured ones, but small ones can be far off, and in four salts with nearly degenerate d orbitals Fe's Mössbauer splittings were mostly 1.6 to 3 times too large."}, "notes": ["The gradients are for atoms at rest. Vzz is the tensor's principal value of largest size. A coupling is the size of eQVzz/h, for the isotope's tabulated quadrupole moment Q (Stone, IAEA, INDC(NDS)-0833, 2021). A site's number counts its element's sites in the structure's order.", "The gradients are those of the magnetic state, whose order, uneven filling of the orbitals or slight distortion can give a site a gradient or an asymmetry that the structure's symmetry forbids. Where it makes a site's atoms differ, the largest is given. An NQR line leaves out the hyperfine field of that order, which would split it.", "Our tests had no ²H, and no ¹⁴N in a molecule. Where water or a CH₃, NH₃ or NH₄ group turns, a measured coupling is an average, and can be far smaller.", "The remaining notes are on the crystal's structure and ground state.", "r²SCAN binds monovalent Cu in halides too weakly against divalent Cu and the metal, by 0.3 to 0.5 eV for each Cu atom in our tests against measurement. So it makes the real CuCl, CuBr and CuI unstable, and halides with less Cu too stable.", "Without a U, the gap in r²SCAN+rVV10 of a compound with moments on an open d shell can be several times too narrow.", "r²SCAN+rVV10 can choose the wrong magnetic order, or give one to a crystal that really has none."], "values": {"sites": {"Cu": {"Vzz_1e21_V_per_m2": -7.37, "asymmetry": 0.38, "Vzz_axis": "along b", "isotope": "63Cu", "quadrupole_coupling_size_MHz": 39.2, "highest_NQR_line_MHz": 20.1}, "C1": {"Vzz_1e21_V_per_m2": 1.74, "asymmetry": 0.29}, "C2": {"Vzz_1e21_V_per_m2": -2.49, "asymmetry": 0.56}, "C3": {"Vzz_1e21_V_per_m2": -2.35, "asymmetry": 0.21}, "N1": {"Vzz_1e21_V_per_m2": -4.77, "asymmetry": 0.45, "isotope": "14N", "quadrupole_coupling_size_MHz": 2.36, "highest_NQR_line_MHz": 2.03}, "N2": {"Vzz_1e21_V_per_m2": 3.96, "asymmetry": 0.77, "isotope": "14N", "quadrupole_coupling_size_MHz": 1.96, "highest_NQR_line_MHz": 1.84}, "H1": {"Vzz_1e21_V_per_m2": 3.2, "asymmetry": 0.16, "isotope": "2H", "quadrupole_coupling_size_MHz": 0.221, "highest_NQR_line_MHz": 0.175}, "H2": {"Vzz_1e21_V_per_m2": 2.97, "asymmetry": 0.09, "isotope": "2H", "quadrupole_coupling_size_MHz": 0.205, "highest_NQR_line_MHz": 0.158}, "H3": {"Vzz_1e21_V_per_m2": 2.97, "asymmetry": 0.08, "isotope": "2H", "quadrupole_coupling_size_MHz": 0.205, "highest_NQR_line_MHz": 0.158}, "Br": {"Vzz_1e21_V_per_m2": 25.8, "asymmetry": 0.43, "isotope": "79Br", "quadrupole_coupling_size_MHz": 192, "highest_NQR_line_MHz": 99.1}, "Cl": {"Vzz_1e21_V_per_m2": 37.9, "asymmetry": 0.07, "isotope": "35Cl", "quadrupole_coupling_size_MHz": 74.9, "highest_NQR_line_MHz": 37.5}}}, "structure": {"cell": {"a": 8.092, "b": 12.46, "c": 11.583, "beta": 90.01}, "sites": [["Cu", "4e", 0, 0.1349, 0.25], ["C", "8f", 0.0223, 0.2605, 0.0409], ["C", "8f", 0.1061, 0.1744, 0.5973], ["C", "8f", 0.1135, 0.1157, 0.498], ["N", "8f", 0.0202, 0.2661, 0.5706], ["N", "8f", 0.0328, 0.1708, 0.4115], ["H", "8f", 0.0105, 0.3273, 0.8751], ["H", "8f", 0.1544, 0.1594, 0.6824], ["H", "8f", 0.1711, 0.0392, 0.4827], ["Br", "8f", 0.223, 0.4312, 0.7763], ["Cl", "8f", 0.1228, 0.3598, 0.1116]], "relaxed_in": "r²SCAN+rVV10", "starting_structure": "a measured one from the Crystallography Open Database"}, "ground_state": {"method": "r²SCAN+rVV10", "program": "dft", "energy_above_hull_meV_per_atom": 232, "magnetic_order": "antiferromagnetic"}, "notes_on_the_results": {"notes": ["By Löwdin's projections, Cu's d orbitals hold 9.41 electrons, and dxy + dx²−y² − (dxz + dyz)/2 − dz² is −0.50, with z along the axis of Vzz. These counts move charge from anions to cations, so they compare only between sites with like neighbours, and to about 0.03 electron. A positive imbalance makes Vzz more positive, but uneven p orbitals, which aren't counted, often outweigh it.", "The remaining notes are on the crystal's structure and ground state.", "Its volume ends 7% smaller than in the measured structure from which it began. The calculation leaves out thermal and zero-point expansion."]}, "run_times": {"this_property": ["r²SCAN+rVV10 single point with electric field gradients (84 atoms, 48 k-points, spin-polarised): 2.6 min on 16 vCPUs (Intel Xeon).", "r²SCAN+rVV10 single point (84 atoms, 48 k-points, spin-polarised): 4.6 min on 16 vCPUs (Intel Xeon).", "Together these used 1.9 vCPU-hours."]}}